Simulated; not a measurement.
{"formula": "Sr2Sn2As2P", "space_group": "C2/m", "property": "Mössbauer parameters", "of": {"nucleus": "119Sn"}, "method": {"name": "r²SCAN+rVV10", "program": "dft", "known_error": "In our tests its isomer shifts missed 27 measured ones by 0.12 mm/s on average, and its splittings were typically a quarter off, and too large for tin(II)."}, "notes": ["The parameters are for atoms at rest. Velocities are for the γ ray of 23.87 keV. The splitting has the sign of eQVzz, for the excited level's tabulated quadrupole moment Q of −132 mb (Stone, IAEA, INDC(NDS)-0833, 2021).", "The isomer shift is against CaSnO₃ or SnO₂, from the density at the nucleus by a straight line that is fitted to the measured shifts of 27 sites. How well it ranks similar crystals hasn't been tested.", "Spin–orbit coupling is left out, which can move the gradients at and beside Sn. In our tests it moved some heavy elements' by next to nothing, and Bi's in Bi₂Se₃ by over half."], "structure": {"cell": {"a": 15.058, "b": 4.199, "c": 6.694, "beta": 107.14}, "sites": [["Sr", "4i", 0.3489, 0, 0.8252], ["Sn", "4i", 0.0741, 0, 0.6901], ["As", "4i", 0.3175, 0, 0.3211], ["P", "2a", 0, 0, 0]], "relaxed_in": "r²SCAN+rVV10", "starting_structure": "a calculated one from the Alexandria database"}, "values": {"sites": {"Sn": {"isomer_shift_mm_per_s": 2.26, "quadrupole_splitting_mm_per_s": 0.47, "Vzz_1e21_V_per_m2": -5.65, "asymmetry": 0.12, "Vzz_axis": "towards a neighbouring Sn"}}}, "ground_state": {"method": "r²SCAN+rVV10", "program": "dft", "energy_above_hull_meV_per_atom": 63, "magnetic_order": "none"}, "notes_on_the_results": {"notes": ["By Löwdin's projections, Sn's valence shell holds 1.40 s and 2.29 p electrons, of which the p orbital along the axis of Vzz holds 0.83 electrons, and the two across it 0.73 each on average. These counts move charge from anions to cations, so they compare only between sites with like neighbours, and to about 0.03 electron. In our tests an imbalance of under 0.2 electron followed the gradient poorly. In a few test crystals an s electron was worth about +3.6 mm/s of shift, and a p electron −0.4."]}, "run_times": {"this_property": ["r²SCAN+rVV10 single point with electric field gradients, 2 runs (7 atoms): 19 s (1,024 k-points) and 38 s (2,160 k-points) on 16 vCPUs (AMD EPYC).", "r²SCAN+rVV10 single point (7 atoms, 450 k-points): 14 s on 16 vCPUs (AMD EPYC).", "Together these used 19 vCPU-minutes."]}}